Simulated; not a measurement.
{"material": "Sr₀.₅Pb₀.₅HfO₃/SrHfO₃ on SrHfO₃(001)", "family": "junctions of perovskite oxides", "design": {"substrate": "SrHfO3", "face": "001", "first": "Sr0.5Pb0.5HfO3", "second": "SrHfO3"}, "junction": "Sr₀.₅Pb₀.₅HfO₃/SrHfO₃ on SrHfO₃(001)", "structure": "perovskite", "substrate": "SrHfO₃", "face": "(001)", "method": {"program": "dft", "version": "0.2.0 for most permittivities and relaxations of superlattices", "settings": "PAW at 520 eV. Each layer is relaxed in r²SCAN as a strained bulk crystal. Its band edges are those of a dielectric-dependent hybrid, which is PBE0 with its share of exact exchange set once to the inverse of the layer's electronic permittivity in r²SCAN. r²SCAN adds the shifts from a finer k-mesh and from spin–orbit coupling. The potentials at the atoms of an r²SCAN superlattice line up the two layers, whose middles are held while the interfaces relax, and the barriers are the mean of its two interfaces'."}, "check_against_measurements": {"summary": "The barrier for holes was compared with five measured junctions (Schafranek et al., 2011; Treske et al., 2015; Baniecki et al., 2017; Kim et al., 2019; Hoffmann et al., 2026), which are too few for a verdict. Two of the five are photoemission values that their authors think 0.3 and 0.4 eV too small, and two more junctions were left out since laboratories disagree. Its mean error was 0.58 eV in a value, more than the measured values' mean size of 0.34 eV, and 0.43 eV in a change between two junctions, which beats predicting no change (0.73 eV) only through one of the five. Two barriers calculated as 1.1 eV were measured as 0.16 and 0.30 eV, and one calculated as −0.54 eV as 0.15 eV. HSE06, which hadn't been chosen beforehand, did better on the same five, with 0.37 eV in a value and 0.16 eV in a change. The barrier for electrons did worse than predicting no change, with a mean error of 1.2 eV on six junctions, whose values were derived from valence offsets and gaps, or from tunnelling fits that their authors call underestimates (Kim et al., 2017 and 2019; Cho et al., 2021). Alloys and the gaps are unchecked.", "properties": {"barrier for holes": {"bar": "missed, with too few cases, an error in a change of 0.43 eV, against a bar of 0.35 and 0.73 for predicting no change, and an error in a value of 0.58 eV, against a bar of 0.17", "least_change_taken_as_resolved": "0.75 eV"}}, "failed": {"barrier for electrons": "an error in a change of 0.83 eV, against a bar of 0.13 and 0.27 for predicting no change"}}, "warnings": "An alloy is one small ordered cell, the interfaces are undoped, and the atoms don't vibrate. Whether a layer could be grown, or would relax its strain, separate or take another structure, is untested. Each bulk layer keeps a centre of inversion, so a ferroelectric is calculated unpolarised. The superlattice's free planes can polarise. In five junctions with a titanate, barring their moves in the plane changed the r²SCAN line-up by up to 0.05 eV. Relaxed in the DFT code's r²SCAN, eleven alloys' lattice constants lay from 0.1% below to 0.8% above the interpolated ones, so an alloy's strains can be out by that much. Two B cations in equal amounts are in rock-salt order, whose gap may be far from a random alloy's. The layers share an AO plane at one interface and a BO₂ plane at the other, and the barriers are the mean of the two. Those planes leave no charge even where the cations' valences differ, so any electron gas is left out.", "definitions": "The barrier for electrons is the second layer's conduction edge less the first's, and that for holes is the first's valence edge less the second's. Of the four methods, the last is the result, and the only one that the check against measurements speaks of. The substrate only sets the lattice in the plane. Strain is positive under tension, against a lattice that in an alloy is interpolated linearly between calculated ones.", "barriers_from_the_first_layer_into_the_second_eV": {"r²SCAN": {"electrons": 0.14, "holes": 0.771}, "HSE06": {"electrons": 0.299, "holes": 1.079}, "dielectric-dependent hybrid": {"electrons": 0.428, "holes": 1.272}, "that hybrid with spin–orbit coupling": {"electrons": 0.96, "holes": 1.232}}, "calculated_alignment": "straddling (type I)", "layers": [{"material": "Sr₀.₅Pb₀.₅HfO₃", "is_an_ordered_model_of_an_alloy": true, "strains_along_the_cell_vectors_in_the_plane_percent": [-0.29, -0.29], "principal_strains_in_the_plane_percent": [-0.29, -0.29], "strain_along_the_growth_percent": 0.18, "mean_bonds_A": {"Hf–O": 2.084}, "mean_B_O_B_angles_degrees": {"in the plane": 158.2, "across the plane": 158.9}, "electronic_permittivity_r2scan": 4.86, "share_of_exact_exchange": 0.206, "orbitals_of_the_edges_r2scan": {"valence": {"O 2p": 0.765, "Pb 6s": 0.227}, "conduction": {"O 2s": 0.108, "O 2p": 0.123, "Hf 5s": 0.006, "Hf 6s": 0.014, "Hf 5d": 0.084, "Sr 5s": 0.078, "Pb 6p": 0.582}}, "gap_eV": {"r²SCAN": 3.85, "HSE06": 4.464, "dielectric-dependent hybrid": 4.841, "that hybrid with spin–orbit coupling": 4.245}, "structure_before_relaxing_A": {"symbols": ["O", "O", "O", "O", "O", "O", "O", "O", "O", "O", "O", "O", "Hf", "Hf", "Hf", "Hf", "Sr", "Pb", "Sr", "Pb"], "cell": [[5.78, 0.0, 0.0], [0.0, 5.78, 0.0], [0.0, 0.0, 8.212459]], "positions": [[1.3005, 1.5895, -0.205316], [4.1905, 1.3005, 0.205316], [1.5895, 4.4795, -0.205316], [4.4795, 4.1905, 0.205316], [0.288993, 0.0, 2.053115], [2.601007, 2.89, 2.053115], [1.3005, 1.5895, 4.311546], [4.1905, 1.3005, 3.900913], [1.5895, 4.4795, 4.311546], [4.4795, 4.1905, 3.900913], [-0.288993, 0.0, 6.159344], [3.178993, 2.89, 6.159344], [0.0, 0.0, 0.0], [2.89, 2.89, 0.0], [0.0, 0.0, 4.106229], [2.89, 2.89, 4.106229], [2.89, 0.0, 2.053115], [0.0, 2.89, 2.053115], [2.89, 0.0, 6.159344], [0.0, 2.89, 6.159344]]}, "structure_after_relaxing_A": {"symbols": ["O", "O", "O", "O", "O", "O", "O", "O", "O", "O", "O", "O", "Hf", "Hf", "Hf", "Hf", "Sr", "Pb", "Sr", "Pb"], "cell": [[5.78, 0.0, 0.0], [0.0, 5.78, 0.0], [0.0, 0.0, 8.21312]], "positions": [[1.276515, 1.614846, 7.890623], [4.122343, 1.2343, 0.244853], [1.657657, 4.5457, 7.968267], [4.503485, 4.165154, 0.322497], [0.380062, 0.075674, 2.05328], [2.513716, 2.930875, 2.05328], [1.276515, 1.614846, 4.429057], [4.122343, 1.2343, 3.861707], [1.657657, 4.5457, 4.351413], [4.503485, 4.165154, 3.784063], [5.399938, -0.075674, 6.15984], [3.266284, 2.849125, 6.15984], [-0.0, -0.0, 0.0], [2.89, 2.89, 0.0], [-0.0, -0.0, 4.10656], [2.89, 2.89, 4.10656], [2.914516, -0.130619, 2.05328], [-0.034541, 2.808212, 2.05328], [2.865484, 0.130619, 6.15984], [0.034541, 2.971788, 6.15984]]}}, {"material": "SrHfO₃", "is_an_ordered_model_of_an_alloy": false, "strains_along_the_cell_vectors_in_the_plane_percent": [0.0, 0.0], "principal_strains_in_the_plane_percent": [0.0, 0.0], "strain_along_the_growth_percent": -0.1, "mean_bonds_A": {"Hf–O": 2.082}, "mean_B_O_B_angles_degrees": {"in the plane": 158.0, "across the plane": 157.3}, "electronic_permittivity_r2scan": 4.08, "share_of_exact_exchange": 0.245, "orbitals_of_the_edges_r2scan": {"valence": {"O 2p": 0.979, "Hf 5p": 0.009, "Hf 4f": 0.009}, "conduction": {"O 2p": 0.023, "Hf 5d": 0.977}}, "gap_eV": {"r²SCAN": 4.762, "HSE06": 5.842, "dielectric-dependent hybrid": 6.542, "that hybrid with spin–orbit coupling": 6.437}, "structure_before_relaxing_A": {"symbols": ["O", "O", "O", "O", "O", "O", "O", "O", "O", "O", "O", "O", "Hf", "Hf", "Hf", "Hf", "Sr", "Sr", "Sr", "Sr"], "cell": [[5.78, 0.0, 0.0], [0.0, 5.78, 0.0], [0.0, 0.0, 8.174]], "positions": [[1.3005, 1.5895, -0.204354], [4.1905, 1.3005, 0.204354], [1.5895, 4.4795, -0.204354], [4.4795, 4.1905, 0.204354], [0.288995, 0.0, 2.0435], [2.601005, 2.89, 2.0435], [1.3005, 1.5895, 4.291354], [4.1905, 1.3005, 3.882646], [1.5895, 4.4795, 4.291354], [4.4795, 4.1905, 3.882646], [-0.288995, 0.0, 6.1305], [3.178995, 2.89, 6.1305], [0.0, 0.0, 0.0], [2.89, 2.89, 0.0], [0.0, 0.0, 4.087], [2.89, 2.89, 4.087], [2.89, 0.0, 2.0435], [0.0, 2.89, 2.0435], [2.89, 0.0, 6.1305], [0.0, 2.89, 6.1305]]}, "structure_after_relaxing_A": {"symbols": ["O", "O", "O", "O", "O", "O", "O", "O", "O", "O", "O", "O", "Hf", "Hf", "Hf", "Hf", "Sr", "Sr", "Sr", "Sr"], "cell": [[5.78, 0.0, 0.0], [0.0, 5.78, 0.0], [0.0, 0.0, 8.165971]], "positions": [[1.258834, 1.631939, 7.868337], [4.148834, 1.258061, 0.297634], [1.631166, 4.521939, 7.868337], [4.521166, 4.148061, 0.297634], [0.401186, 0.085236, 2.041493], [2.488814, 2.975236, 2.041493], [1.258834, 1.631939, 4.380619], [4.148834, 1.258061, 3.785352], [1.631166, 4.521939, 4.380619], [4.521166, 4.148061, 3.785352], [5.378814, -0.085236, 6.124478], [3.291186, 2.804764, 6.124478], [0.0, -0.0, 0.0], [2.89, 2.89, 0.0], [0.0, -0.0, 4.082985], [2.89, 2.89, 4.082985], [2.920669, -0.14694, 2.041493], [-0.030669, 2.74306, 2.041493], [2.859331, 0.14694, 6.124478], [0.030669, 3.03694, 6.124478]]}}], "superlattice": {"thicknesses_A": {"Sr₀.₅Pb₀.₅HfO₃": 22.6, "SrHfO₃": 26.5}, "atoms_held": [1, 3, 6, 8, 11, 14, 17, 20, 23, 26, 29, 31, 34, 36, 39, 42, 45, 48, 51, 53, 56, 59, 63, 66, 70, 73, 76, 79, 82, 85, 89, 92, 95, 98, 102, 105, 108, 111, 115, 118], "structure_before_relaxing_A": {"symbols": ["O", "O", "O", "O", "O", "O", "O", "O", "O", "O", "O", "O", "O", "O", "O", "O", "O", "O", "O", "O", "O", "O", "O", "O", "O", "O", "O", "O", "O", "O", "O", "O", "O", "Hf", "Hf", "Hf", "Hf", "Hf", "Hf", "Hf", "Hf", "Hf", "Hf", "Hf", "Sr", "Sr", "Sr", "Pb", "Pb", "Pb", "Sr", "Sr", "Pb", "Pb", "Pb", "O", "O", "O", "O", "O", "O", "O", "O", "O", "O", "O", "O", "O", "O", "O", "O", "O", "O", "O", "O", "O", "O", "O", "O", "O", "O", "O", "O", "O", "O", "O", "O", "O", "O", "O", "O", "O", "O", "O", "Hf", "Hf", "Hf", "Hf", "Hf", "Hf", "Hf", "Hf", "Hf", "Hf", "Hf", "Hf", "Hf", "Sr", "Sr", "Sr", "Sr", "Sr", "Sr", "Sr", "Sr", "Sr", "Sr", "Sr", "Sr", "Sr"], "cell": [[5.78, 0.0, 0.0], [0.0, 5.78, 0.0], [0.0, 0.0, 49.125486]], "positions": [[1.276515, 1.614846, 48.802989], [1.276515, 1.614846, 7.890623], [1.276515, 1.614846, 16.103743], [4.122343, 1.2343, 8.457973], [4.122343, 1.2343, 16.671093], [1.657657, 4.5457, 48.880633], [1.657657, 4.5457, 7.968267], [1.657657, 4.5457, 16.181387], [4.503485, 4.165154, 8.535617], [4.503485, 4.165154, 16.748737], [0.380062, 0.075674, 2.05328], [0.380062, 0.075674, 10.2664], [0.380062, 0.075674, 18.47952], [2.513716, 2.930875, 2.05328], [2.513716, 2.930875, 10.2664], [2.513716, 2.930875, 18.47952], [1.276515, 1.614846, 4.429057], [1.276515, 1.614846, 12.642177], [1.276515, 1.614846, 20.855297], [4.122343, 1.2343, 3.861707], [4.122343, 1.2343, 12.074827], [4.122343, 1.2343, 20.287947], [1.657657, 4.5457, 4.351413], [1.657657, 4.5457, 12.564533], [1.657657, 4.5457, 20.777653], [4.503485, 4.165154, 3.784063], [4.503485, 4.165154, 11.997183], [4.503485, 4.165154, 20.210303], [5.399938, 5.704326, 6.15984], [5.399938, 5.704326, 14.37296], [3.266284, 2.849125, 6.15984], [3.266284, 2.849125, 14.37296], [3.266284, 2.849125, 22.58608], [0.0, 0.0, 0.0], [0.0, 0.0, 8.21312], [0.0, 0.0, 16.42624], [2.89, 2.89, 8.21312], [2.89, 2.89, 16.42624], [0.0, 0.0, 4.10656], [0.0, 0.0, 12.31968], [0.0, 0.0, 20.5328], [2.89, 2.89, 4.10656], [2.89, 2.89, 12.31968], [2.89, 2.89, 20.5328], [2.914516, 5.649381, 2.05328], [2.914516, 5.649381, 10.2664], [2.914516, 5.649381, 18.47952], [5.745459, 2.808212, 2.05328], [5.745459, 2.808212, 10.2664], [5.745459, 2.808212, 18.47952], [2.865484, 0.130619, 6.15984], [2.865484, 0.130619, 14.37296], [0.034541, 2.971788, 6.15984], [0.034541, 2.971788, 14.37296], [0.034541, 2.971788, 22.58608], [1.258834, 1.631939, 24.329939], [1.258834, 1.631939, 32.49591], [1.258834, 1.631939, 40.661881], [4.148834, 1.258061, 24.925207], [4.148834, 1.258061, 33.091178], [4.148834, 1.258061, 41.257149], [4.148834, 1.258061, 0.297634], [1.631166, 4.521939, 24.329939], [1.631166, 4.521939, 32.49591], [1.631166, 4.521939, 40.661881], [4.521166, 4.148061, 24.925207], [4.521166, 4.148061, 33.091178], [4.521166, 4.148061, 41.257149], [4.521166, 4.148061, 0.297634], [0.401186, 0.085236, 26.669066], [0.401186, 0.085236, 34.835037], [0.401186, 0.085236, 43.001008], [2.488814, 2.975236, 26.669066], [2.488814, 2.975236, 34.835037], [2.488814, 2.975236, 43.001008], [1.258834, 1.631939, 29.008192], [1.258834, 1.631939, 37.174163], [1.258834, 1.631939, 45.340134], [4.148834, 1.258061, 28.412925], [4.148834, 1.258061, 36.578896], [4.148834, 1.258061, 44.744867], [1.631166, 4.521939, 29.008192], [1.631166, 4.521939, 37.174163], [1.631166, 4.521939, 45.340134], [4.521166, 4.148061, 28.412925], [4.521166, 4.148061, 36.578896], [4.521166, 4.148061, 44.744867], [5.378814, 5.694764, 22.58608], [5.378814, 5.694764, 30.752051], [5.378814, 5.694764, 38.918022], [5.378814, 5.694764, 47.083993], [3.291186, 2.804764, 30.752051], [3.291186, 2.804764, 38.918022], [3.291186, 2.804764, 47.083993], [0.0, 0.0, 24.627573], [0.0, 0.0, 32.793544], [0.0, 0.0, 40.959515], [2.89, 2.89, 24.627573], [2.89, 2.89, 32.793544], [2.89, 2.89, 40.959515], [2.89, 2.89, 0.0], [0.0, 0.0, 28.710558], [0.0, 0.0, 36.876529], [0.0, 0.0, 45.0425], [2.89, 2.89, 28.710558], [2.89, 2.89, 36.876529], [2.89, 2.89, 45.0425], [2.920669, 5.63306, 26.669066], [2.920669, 5.63306, 34.835037], [2.920669, 5.63306, 43.001008], [5.749331, 2.74306, 26.669066], [5.749331, 2.74306, 34.835037], [5.749331, 2.74306, 43.001008], [2.859331, 0.14694, 22.58608], [2.859331, 0.14694, 30.752051], [2.859331, 0.14694, 38.918022], [2.859331, 0.14694, 47.083993], [0.030669, 3.03694, 30.752051], [0.030669, 3.03694, 38.918022], [0.030669, 3.03694, 47.083993]]}, "structure_after_relaxing_A": {"symbols": ["O", "O", "O", "O", "O", "O", "O", "O", "O", "O", "O", "O", "O", "O", "O", "O", "O", "O", "O", "O", "O", "O", "O", "O", "O", "O", "O", "O", "O", "O", "O", "O", "O", "Hf", "Hf", "Hf", "Hf", "Hf", "Hf", "Hf", "Hf", "Hf", "Hf", "Hf", "Sr", "Sr", "Sr", "Pb", "Pb", "Pb", "Sr", "Sr", "Pb", "Pb", "Pb", "O", "O", "O", "O", "O", "O", "O", "O", "O", "O", "O", "O", "O", "O", "O", "O", "O", "O", "O", "O", "O", "O", "O", "O", "O", "O", "O", "O", "O", "O", "O", "O", "O", "O", "O", "O", "O", "O", "O", "Hf", "Hf", "Hf", "Hf", "Hf", "Hf", "Hf", "Hf", "Hf", "Hf", "Hf", "Hf", "Hf", "Sr", "Sr", "Sr", "Sr", "Sr", "Sr", "Sr", "Sr", "Sr", "Sr", "Sr", "Sr", "Sr"], "cell": [[5.78, 0.0, 0.0], [0.0, 5.78, 0.0], [0.0, 0.0, 49.125486]], "positions": [[1.272498, 1.608697, 48.794408], [1.276515, 1.614846, 7.890623], [1.272301, 1.620296, 16.104883], [4.122343, 1.2343, 8.457973], [4.128947, 1.242312, 16.672713], [1.618916, 4.506981, 48.826979], [1.657657, 4.5457, 7.968267], [1.65861, 4.550189, 16.180195], [4.503485, 4.165154, 8.535617], [4.495803, 4.174661, 16.746859], [0.374816, -0.069055, 2.053049], [0.380062, 0.075674, 10.2664], [0.385151, 0.115774, 18.475967], [2.536913, 2.970559, 2.052244], [2.513716, 2.930875, 10.2664], [2.503447, 2.927287, 18.475005], [1.296133, 1.59085, 4.417847], [1.276515, 1.614846, 12.642177], [1.280627, 1.615449, 20.834595], [4.116934, 1.226145, 3.866981], [4.122343, 1.2343, 12.074827], [4.146112, 1.259816, 20.254938], [1.637917, 4.523223, 4.377276], [1.657657, 4.5457, 12.564533], [1.66467, 4.554822, 20.76811], [4.500016, 4.165047, 3.796523], [4.503485, 4.165154, 11.997183], [4.481506, 4.192544, 20.220381], [5.397047, 5.673628, 6.160129], [5.399938, 5.704326, 14.37296], [3.274261, 2.851895, 6.161526], [3.266284, 2.849125, 14.37296], [3.242414, 2.805421, 22.581391], [-0.001237, 0.036613, -0.001614], [0.0, 0.0, 8.21312], [-0.000488, -0.00944, 16.421756], [2.89, 2.89, 8.21312], [2.892015, 2.89258, 16.426296], [-0.002318, 0.0259, 4.109841], [0.0, 0.0, 12.31968], [0.003632, -0.031088, 20.524771], [2.885645, 2.889847, 4.108821], [2.89, 2.89, 12.31968], [2.896521, 2.890622, 20.525893], [2.911867, 5.658117, 2.060374], [2.914516, 5.649381, 10.2664], [2.918687, 5.648834, 18.475543], [5.736361, 2.981047, 2.043529], [5.745459, 2.808212, 10.2664], [5.755958, 2.737783, 18.47798], [2.862748, 0.132931, 6.161087], [2.865484, 0.130619, 14.37296], [0.03015, 3.018068, 6.157204], [0.034541, 2.971788, 14.37296], [0.044279, 2.788966, 22.588544], [1.261933, 1.639566, 24.3641], [1.258834, 1.631939, 32.49591], [1.258869, 1.632483, 40.66058], [4.163082, 1.273759, 24.932386], [4.148834, 1.258061, 33.091178], [4.14881, 1.258712, 41.256509], [4.104276, 1.214239, 0.249109], [1.677301, 4.566067, 24.383018], [1.631166, 4.521939, 32.49591], [1.630974, 4.52244, 40.662942], [4.507748, 4.172042, 24.962669], [4.521166, 4.148061, 33.091178], [4.520949, 4.14909, 41.257238], [4.51961, 4.139772, 0.270321], [0.398193, 0.09873, 26.67153], [0.401186, 0.085236, 34.835037], [0.400381, 0.089064, 43.000879], [2.489296, 2.961345, 26.674909], [2.488814, 2.975236, 34.835037], [2.489338, 2.97366, 43.000027], [1.259731, 1.630066, 29.012959], [1.258834, 1.631939, 37.174163], [1.256432, 1.635487, 45.341908], [4.15033, 1.256708, 28.422271], [4.148834, 1.258061, 36.578896], [4.146819, 1.257974, 44.749052], [1.633439, 4.521897, 29.007451], [1.631166, 4.521939, 37.174163], [1.630385, 4.523507, 45.332589], [4.524112, 4.144582, 28.41376], [4.521166, 4.148061, 36.578896], [4.520924, 4.149867, 44.742444], [5.406775, 5.858096, 22.580435], [5.378972, 5.691938, 30.753442], [5.378814, 5.694764, 38.918022], [5.383463, 5.680773, 47.085177], [3.291833, 2.805531, 30.754305], [3.291186, 2.804764, 38.918022], [3.290457, 2.81934, 47.081894], [0.002637, -0.038143, 24.634429], [0.0, 0.0, 32.793544], [-7e-05, 0.001069, 40.959133], [2.901467, 2.894184, 24.640692], [2.89, 2.89, 32.793544], [2.890148, 2.890269, 40.95893], [2.87937, 2.885423, -0.008366], [-6.7e-05, -0.003467, 28.713623], [0.0, 0.0, 36.876529], [0.000635, 0.003576, 45.041769], [2.891244, 2.889069, 28.714186], [2.89, 2.89, 36.876529], [2.889194, 2.891048, 45.040994], [2.918156, 5.639493, 26.67177], [2.920669, 5.63306, 34.835037], [2.920852, 5.633234, 43.001115], [5.751284, 2.722377, 26.676757], [5.749331, 2.74306, 34.835037], [5.749736, 2.745583, 43.000474], [2.87007, 0.121574, 22.572905], [2.859589, 0.14715, 30.753031], [2.859331, 0.14694, 38.918022], [2.862553, 0.140647, 47.084398], [0.03044, 3.035372, 30.753515], [0.030669, 3.03694, 38.918022], [0.029272, 3.056756, 47.079379]]}}, "run_times": ["r²SCAN relaxation of a strained layer in the DFT code, 4 runs (20 atoms): 41 to 96 s each on 16 vCPUs (AMD EPYC, Intel Xeon).", "r²SCAN bands and permittivity of a strained layer in the DFT code, 2 runs (20 atoms): 124 to 131 s each on 16 vCPUs (AMD EPYC, Intel Xeon).", "r²SCAN, HSE06, dielectric-dependent hybrid and spin–orbit levels of a strained layer in the DFT code, 2 runs (20 atoms): 177 to 203 s each on 16 vCPUs (AMD EPYC, Intel Xeon).", "r²SCAN relaxation of the superlattice (120 atoms): 598 s on 16 vCPUs (Intel Xeon)."]}